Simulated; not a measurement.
{"formula": "CeP2", "space_group": "P2_1/c", "property": "magnetic ordering temperature, exchange couplings and magnons", "method": {"name": "r²SCAN linear response, with a classical Monte Carlo", "program": "The DFT code and UppASD 6.0.2"}, "notes": ["The spins are turned slightly, with all the electrons free to relax, and the energy is mapped on E = −Σ J e·e over pairs of unit vectors, so a positive J favours parallel spins.", "The response is on a k-mesh of 384 points, with 132 empty bands and a smearing of 0.1 eV.", "The Curie–Weiss temperature is much rougher than an ordering temperature, and can have the wrong sign where couplings compete.", "The remaining notes are on the crystal's structure and ground state.", "r²SCAN leaves the 4f electron of trivalent Ce at the Fermi level, which can make an insulator a metal. A partly filled 4f shell has several states in r²SCAN, and a calculation can end in one that is up to 0.1 eV per atom above the lowest.", "r²SCAN can give a metal moments that are too large, or that the real one lacks, and can choose the wrong order."], "caution": "Some of these results are doubtful; see the notes after them.", "structure": {"cell": {"a": 4.082, "b": 6.567, "c": 10.144, "beta": 105.96}, "sites": [["Ce", "4e", 0.0798, 0.1837, 0.3598], ["P", "4e", 0.307, 0.6223, 0.4526], ["P", "4e", 0.4672, 0.1606, 0.6648]], "relaxed_in": "r²SCAN", "starting_structure": "a calculated one from the Materials Project"}, "values": {"curie_temperature_K": null}, "ground_state": {"method": "r²SCAN", "program": "dft", "energy_above_hull_meV_per_atom": 1, "magnetic_order": "ferromagnetic", "kind_of_order_is_decided_in_this_method": false}, "notes_on_the_results": {"notes": ["Because of the f moments of Ce, none of the figures below is given as a value.", "In this calculation it is a metal. Its spins are Ce 0.97 μB, with what they induce around them. Spin–orbit coupling is left out, and the functional describes the f moments of Ce badly, so what follows may be far from the truth.", "The chief couplings in meV, each with the first atom's number of such neighbours: Ce–Ce +1.91 (3 at 3.92 Å), +0.80 (2 at 4.08 Å), +0.44 (1 at 4.51 Å), −0.34 (1 at 5.18 Å), +0.33 (1 at 5.63 Å), +0.07 (4 at 5.63 Å), +0.26 (2 at 5.69 Å).", "All of one atom's couplings add up to: Ce +9.40 meV. The model fades them out between 7 and 14 Å, and each sum is of the faded ones, though the chief couplings are given whole.", "In the model this order is stable against every small turn, so no spiral, canting or other order lies lower.", "In a classical Monte Carlo (UppASD) it orders at 27 K, against 36 K in mean field. Moments this small change their size as they turn, which the model leaves out, so the temperatures may be wrong by a factor of two or more. The Curie–Weiss temperature is +36 K.", "Magnons, by UppASD's linear spin-wave theory without anisotropy: their band is 31 meV wide, and the stiffness D of ħω = Dq² is 68 meV Å², the geometric mean of three principal values that run from 62 to 78. That is an exchange stiffness A of 0.40 pJ/m. The higher magnons would be broadened by the electrons' spin flips.", "The remaining notes are on the crystal's structure and ground state.", "The magnetic order is undecided, since the lowest states are too close to rank with confidence."]}, "run_times": {"this_property": ["r²SCAN single point (12 atoms, 60 k-points, spin-polarised, light settings): 4.0 min on 4 vCPUs (AMD EPYC).", "r²SCAN single point with exchange couplings (12 atoms, 384 k-points, spin-polarised): 39 min on 16 vCPUs (AMD EPYC).", "UppASD, classical Heisenberg Monte Carlo temperature scan with the model's ground state and spin waves (4 spins and 368 couplings per cell, supercells of some thousands of spins): 30 s on 16 vCPUs (AMD EPYC).", "Together these used 11 vCPU-hours."]}}